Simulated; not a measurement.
{"material": "amorphous Si₆₄Al₂₁B₁₅ oxynitride with 47% N", "family": "silicate glasses and oxynitrides", "design": {"base": "Si", "second": "B", "second_percent": 15, "third": "Al", "third_percent": 21, "fourth": null, "fourth_percent": 0, "nitrogen": 47}, "nominal_atomic_percent": {"Al": 8.49, "B": 6.06, "N": 28.0, "O": 31.57, "Si": 25.87}, "method": "One cell of this glass, which learned potentials quenched from the melt and DFT then relaxed. One cell's values scatter about the glass's. Springs kept the hot anions from pairing. So fast a quench leaves more disorder than a real glass has, and the composition may really crystallise or unmix. VASP then calculated the cells in r²SCAN+rVV10 at one k-point, without spin. A cell counts as relaxed if no force is over 0.15 eV/Å. A learned potential proposes how the ions follow a strain or a field, and directions in which it slides are pinned. That can leave one cell's modulus a fifth too high. The moduli are Voigt's averages, an upper bound. Neighbours are counted within 1.32 times the cation's usual distance to its three nearest anions, and their means are over the cations. The mean bond length averages each kind of bond's median. The formation energy is from the elements' crystals and molecules, whose runs had their own cutoff and k-meshes, with no correction. The electrons' responses are plain r²SCAN's. The spectrum is of independent electrons on a finer mesh, with the empty bands raised by HSE06's shift. Tauc's line is fitted where α is 30,000 to 200,000 per cm, and no gap is given where it ends well below the cells' lowest transitions. The index is at 633 nm, from ε∞ in a finite field, with that spectrum's dispersion.", "check_against_measurements": {"summary": "Against measurements on dense films and bulk glasses of oxides and oxynitrides, this method's mean error, and its root-mean-square error in a change, were: density 1% low and 5% (45 cases); Young's modulus 18% low and 21% (29 cases); index 1% high and 3% (34 cases); dielectric constant κ 3% low and 37% (76 cases); Tauc gap 13% low and 23% (31 cases, and 1 with no value). Over amorphous materials of all sorts, they were 1% high and 2% for 50 bond lengths, and 1% high and 13% for 53 coordination numbers. No formation energy or thermal conductivity was compared.", "properties": {"density": {"bar": "met", "least_change_taken_as_resolved": "12%"}, "Young's modulus": {"bar": "missed, with an error in a change of 21% (23% among films), against a bar of 11% and 64% for predicting no change", "least_change_taken_as_resolved": "26%"}, "refractive index": {"bar": "missed, with an error in a change of 4.1% among films, against a bar of 3.5% and 19% for predicting no change", "least_change_taken_as_resolved": "7%"}, "dielectric constant κ": {"bar": "missed, with an error in a change of 37% (45% among films), against a bar of 15% and 90% for predicting no change", "least_change_taken_as_resolved": "57%"}, "Tauc gap": {"bar": "missed, with an error in a change of 23%, against a bar of 9% and 39% for predicting no change", "least_change_taken_as_resolved": "26%"}, "mean bond length": {"bar": "missed, with an error in a change of 2.7% among films, against a bar of 2% and 22% for predicting no change", "least_change_taken_as_resolved": "4%"}, "mean coordination number": {"bar": "missed, with an error in a change of 13% (15% among films), against a bar of 10% and 69% for predicting no change", "least_change_taken_as_resolved": "17%"}}}, "caution": "Some of these results are doubtful; see the notes after them.", "atoms_in_the_cell": {"Al": 9, "B": 6, "N": 29, "O": 33, "Si": 27}, "density_g_per_cm3": 2.672, "youngs_modulus_gpa": 137.603, "mean_coordination": 3.857, "mean_bond_length_angstrom": 1.69, "formation_energy_ev_per_atom": -1.987, "static_dielectric_constant": 6.274, "refractive_index": 1.756, "tauc_gap_ev": 5.132, "bulk_modulus_gpa": 88.293, "shear_modulus_gpa": 55.474, "electronic_dielectric_constant": 3.02, "hse06_gap_between_levels_at_gamma_ev": 4.193, "failures": [], "structure_from_the_learned_potential": {"cubic_cell_side_angstrom": 10.78, "positions_angstrom": {"Al": [[0.285, 3.127, 2.143], [5.439, 8.34, 3.164], [9.768, 6.031, 8.068], [7.173, 9.685, 1.398], [9.717, 5.611, 1.831], [6.32, 4.968, 3.057], [3.754, 5.439, 3.729], [6.684, 10.2, 7.703], [4.59, 2.226, 3.178]], "B": [[6.84, 0.744, 10.256], [0.32, 1.841, 7.371], [7.298, 7.349, 7.229], [4.393, 0.443, 6.883], [0.047, 5.124, 4.359], [10.558, 7.703, 1.667]], "N": [[7.414, 0.572, 8.953], [3.247, 0.963, 3.18], [9.736, 1.391, 7.551], [3.354, 2.292, 9.689], [0.429, 6.535, 1.132], [4.718, 3.988, 3.178], [5.674, 4.808, 6.192], [7.597, 0.576, 0.734], [4.768, 0.176, 8.104], [9.616, 1.97, 10.267], [4.464, 5.404, 8.545], [4.965, 7.392, 10.298], [2.735, 3.825, 7.118], [9.693, 10.022, 9.194], [9.97, 7.593, 9.014], [7.656, 8.524, 0.051], [9.496, 7.354, 2.595], [1.982, 2.778, 1.449], [2.705, 8.103, 0.902], [5.467, 6.563, 3.762], [0.385, 1.438, 2.932], [7.196, 8.367, 8.356], [7.036, 10.435, 5.783], [9.21, 2.183, 4.799], [10.207, 4.384, 3.259], [2.864, 5.227, 0.15], [4.437, 0.668, 5.575], [7.482, 4.222, 4.248], [0.248, 3.074, 6.65]], "O": [[6.045, 1.317, 3.612], [1.223, 3.468, 9.587], [2.564, 6.127, 2.746], [1.268, 4.749, 4.876], [5.344, 9.057, 1.496], [5.384, 4.845, 0.333], [10.118, 6.136, 4.917], [0.549, 5.675, 7.287], [3.901, 10.093, 10.347], [5.568, 1.194, 10.495], [1.854, 0.018, 1.029], [8.95, 10.594, 3.629], [0.415, 8.451, 4.538], [4.29, 9.238, 4.007], [9.599, 4.569, 9.05], [8.712, 2.575, 2.232], [6.428, 2.295, 6.067], [0.704, 9.085, 7.158], [7.022, 9.191, 3.192], [7.305, 6.002, 9.904], [1.504, 1.398, 7.922], [8.244, 6.435, 7.169], [10.763, 0.131, 5.389], [1.412, 9.248, 9.68], [8.667, 8.356, 5.07], [7.61, 5.269, 1.69], [8.293, 3.779, 6.778], [6.22, 7.488, 6.322], [7.464, 3.296, 0.037], [2.32, 10.04, 5.332], [3.743, 6.023, 5.681], [0.097, 8.986, 1.301], [10.288, 4.076, 0.768]], "Si": [[2.321, 2.736, 8.4], [8.793, 3.378, 3.669], [10.103, 0.874, 4.111], [4.267, 0.769, 9.676], [3.505, 10.561, 4.391], [4.202, 8.679, 0.337], [8.709, 8.662, 9.465], [10.297, 3.538, 9.994], [5.436, 6.352, 5.485], [1.213, 4.457, 6.508], [6.986, 4.821, 0.214], [1.893, 1.181, 2.161], [4.144, 4.891, 7.07], [7.925, 9.681, 4.513], [6.621, 7.518, 9.904], [8.36, 2.076, 0.722], [4.352, 5.717, 10.122], [0.177, 8.955, 8.682], [6.957, 3.82, 5.827], [0.831, 9.562, 5.631], [9.381, 2.648, 6.434], [2.112, 6.448, 1.224], [1.496, 9.304, 0.523], [2.53, 3.5, 0.053], [9.843, 7.585, 4.22], [9.126, 0.814, 9.024], [6.135, 0.992, 5.184]]}}, "structure_relaxed_by_dft": {"cubic_cell_side_angstrom": 10.752, "positions_angstrom": {"Al": [[0.256, 3.103, 2.128], [5.41, 8.318, 3.159], [9.741, 5.998, 8.03], [7.169, 9.646, 1.42], [9.671, 5.603, 1.817], [6.275, 4.948, 3.035], [3.703, 5.417, 3.729], [6.658, 10.192, 7.69], [4.578, 2.219, 3.17]], "B": [[6.82, 0.735, 10.248], [0.34, 1.818, 7.334], [7.288, 7.334, 7.193], [4.345, 0.457, 6.862], [0.072, 5.124, 4.332], [10.512, 7.7, 1.668]], "N": [[7.396, 0.58, 8.944], [3.246, 0.947, 3.163], [9.716, 1.405, 7.542], [3.344, 2.29, 9.669], [0.404, 6.535, 1.118], [4.678, 3.981, 3.166], [5.666, 4.808, 6.175], [7.577, 0.567, 0.756], [4.761, 0.195, 8.075], [9.609, 1.95, 10.251], [4.476, 5.391, 8.525], [4.944, 7.365, 10.283], [2.749, 3.807, 7.092], [9.672, 9.978, 9.156], [9.936, 7.547, 8.992], [7.628, 8.5, 0.051], [9.452, 7.343, 2.597], [1.955, 2.769, 1.443], [2.687, 8.093, 0.916], [5.432, 6.54, 3.731], [0.384, 1.418, 2.929], [7.176, 8.34, 8.328], [7.012, 10.42, 5.782], [9.188, 2.186, 4.788], [10.187, 4.38, 3.251], [2.84, 5.219, 0.143], [4.419, 0.702, 5.557], [7.446, 4.21, 4.225], [0.276, 3.056, 6.609]], "O": [[6.043, 1.331, 3.611], [1.214, 3.454, 9.554], [2.523, 6.109, 2.737], [1.304, 4.747, 4.849], [5.331, 9.035, 1.498], [5.366, 4.818, 0.333], [10.114, 6.129, 4.909], [0.558, 5.649, 7.263], [3.89, 10.055, 10.305], [5.546, 1.171, 10.491], [1.853, 0.038, 1.0], [8.912, 10.57, 3.619], [0.432, 8.437, 4.493], [4.281, 9.201, 4.041], [9.566, 4.54, 9.006], [8.735, 2.574, 2.224], [6.422, 2.301, 6.088], [0.692, 9.016, 7.128], [6.998, 9.15, 3.207], [7.284, 5.977, 9.865], [1.528, 1.372, 7.885], [8.237, 6.422, 7.119], [10.712, 0.116, 5.391], [1.411, 9.205, 9.649], [8.668, 8.352, 5.092], [7.6, 5.253, 1.68], [8.302, 3.802, 6.745], [6.206, 7.477, 6.283], [7.452, 3.272, 0.043], [2.315, 10.032, 5.348], [3.728, 6.016, 5.672], [0.086, 8.988, 1.306], [10.265, 4.083, 0.758]], "Si": [[2.317, 2.725, 8.377], [8.773, 3.384, 3.661], [10.071, 0.869, 4.104], [4.254, 0.765, 9.649], [3.497, 10.537, 4.391], [4.184, 8.657, 0.344], [8.685, 8.625, 9.441], [10.265, 3.524, 9.966], [5.419, 6.342, 5.45], [1.233, 4.439, 6.477], [6.97, 4.796, 0.202], [1.886, 1.178, 2.157], [4.141, 4.884, 7.052], [7.897, 9.657, 4.521], [6.594, 7.49, 9.874], [8.352, 2.053, 0.728], [4.328, 5.698, 10.098], [0.175, 8.899, 8.658], [6.95, 3.822, 5.816], [0.829, 9.527, 5.615], [9.374, 2.652, 6.421], [2.081, 6.44, 1.213], [1.486, 9.29, 0.522], [2.527, 3.493, 0.063], [9.818, 7.573, 4.212], [9.11, 0.8, 9.003], [6.122, 1.011, 5.186]]}}, "notes_on_the_results": {"known_limit": "Over the 6 cells of amorphous Si₆₄Al₂₁B₁₅ oxynitride with 47% N, 6 of the 37 B atoms have only two neighbours. The learned potential's fast quench often leaves such atoms, so boron's coordination here, and the properties that depend on it, needn't be a real glass's."}, "run_times": ["melt and quench on the learned potential PET-MAD-S 1.6 (with VASP's single points, to correct its pressure), 6 runs (99 to 104 atoms): 2,758 to 9,172 s each on 4 vCPUs (AMD EPYC, Intel Xeon).", "r²SCAN+rVV10 relaxation in VASP, 6 runs (99 to 104 atoms): 303 to 426 s each on 16 vCPUs (AMD EPYC).", "r²SCAN response to a field in VASP, 4 runs (99 to 104 atoms): 554 to 1,189 s each on 16 vCPUs (AMD EPYC, Intel Xeon).", "r²SCAN+rVV10 force constants in VASP, 4 runs (99 to 104 atoms): 430 to 981 s each on 16 vCPUs (AMD EPYC, Intel Xeon).", "r²SCAN+rVV10 elastic constants in VASP, 6 runs (99 to 104 atoms): 610 to 1,594 s each on 16 vCPUs (AMD EPYC, Intel Xeon).", "HSE06 levels in VASP, 4 runs (99 to 104 atoms): 75 to 137 s each on 16 vCPUs (AMD EPYC, Intel Xeon).", "r²SCAN optical spectrum in VASP, 4 runs (99 to 104 atoms): 445 to 657 s each on 16 vCPUs (AMD EPYC).", "r²SCAN response to a field in VASP (again, by damped steps, as the Born charges had missed their sum rule) (104 atoms): 1,500 s on 16 vCPUs (AMD EPYC)."]}